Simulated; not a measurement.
{"formula": "La4CSb2", "space_group": "I4/mmm", "property": "plasma frequency and Fermi velocity", "method": {"name": "r²SCAN+rVV10", "program": "The DFT code and BoltzTraP2 26.3.1", "known_error": "In our tests on 28 metals, its plasma frequencies missed the measured ones by 13% in the median and were mostly too high, most of all in the magnets Fe and FeSn, at 1.7 and 2.6 times the measured."}, "notes": ["BoltzTraP2 interpolated the bands from 625 irreducible k-points. The sums over the Fermi surface are at 300 K, without spin–orbit coupling. The plasma frequency is Drude's, unscreened. All electrons are taken to have one mean free path λ, which isn't calculated. Correlations that make electrons heavier are left out."], "structure": {"cell": {"a": 5.092, "c": 16.538}, "sites": [["La", "4c", 0, 0.5, 0], ["La", "4e", 0, 0, 0.1601], ["C", "2a", 0, 0, 0], ["Sb", "4e", 0, 0, 0.3605]], "relaxed_in": "r²SCAN+rVV10", "starting_structure": "a calculated one from the Alexandria database"}, "values": {"plasma_frequency_eV": 2.89, "rms_fermi_velocity_1e5_m_per_s": 3.51, "resistivity_times_mean_free_path_1e-16_ohm_m2": 21.8, "lowest_plasma_frequency_eV": 2.77, "highest_plasma_frequency_eV": 2.94, "resistivity_times_mean_free_path_along_best_axis_1e-16_ohm_m2": 20.8, "resistivity_times_mean_free_path_along_worst_axis_1e-16_ohm_m2": 24.1}, "ground_state": {"method": "r²SCAN+rVV10", "program": "dft", "energy_above_hull_meV_per_atom": 76, "magnetic_order": "none"}, "notes_on_the_results": {"notes": ["The plasma frequency is 2.94 eV in the ab plane and 2.77 along c, with a root mean square of 2.89. On their own k-mesh, these sums have 0.79 states per eV and atom at the Fermi level.", "The resistivity times λ is 20.8 × 10⁻¹⁶ Ω m² in the ab plane and 24.1 along c, with a harmonic mean of 21.8."]}, "run_times": {"this_property": ["r²SCAN+rVV10 single point with band energies (7 atoms, 243 k-points, bands at 46 k-points): 16 s on 4 vCPUs (AMD EPYC).", "r²SCAN+rVV10 single point with band energies, 6 runs (7 atoms, 243 k-points): from 8 s (bands at 100 k-points) to 14 s (bands at 625 k-points) on 16 vCPUs (AMD EPYC), summing to 71 s.", "BoltzTraP2, band interpolation and Boltzmann transport, 4 runs (7 atoms, 6 bands): from 3 s (46 irreducible k-points) to 5 s (625 irreducible k-points) on 4 vCPUs (AMD EPYC), summing to 15 s.", "Together these used 21 vCPU-minutes."]}}